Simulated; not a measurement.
{"formula": "K3AgMgCl6", "space_group": "R-3m", "property": "Bader charges", "method": {"name": "r²SCAN+rVV10, with Bader's analysis of the density", "program": "our DFT code", "known_error": "In our tests on over 100 crystals, our DFT code's and VASP's mean charges of an element differed by 0.01 e in the median, and by about 0.3 e at most, in perchlorates, where our DFT code's match a calculation with all the electrons."}, "notes": ["A Bader charge is not an oxidation state: in a salt it's usually smaller, and in an alloy it also counts how the atoms share the space.", "Our own script averages the atoms' charges, and gives any maximum of the density on a bond between two like atoms of a non-metal or metalloid to those atoms.", "The remaining notes are on the crystal's structure and ground state.", "r²SCAN+rVV10 puts Cu's and Ag's filled d levels too high, so such a compound's gap is typically 1 to 2 eV too narrow, and can close."], "values": {"mean_charges_e": {"K": 0.87, "Ag": 0.6, "Mg": 1.73, "Cl": -0.82}, "mean_basin_volumes_Å3": {"K": 22.0, "Ag": 20.4, "Mg": 5.4, "Cl": 33.4}}, "structure": {"cell": {"a": 12.653, "c": 6.698}, "sites": [["K", "9d", 0.5, 0, 0.5], ["Ag", "3b", 0, 0, 0.5], ["Mg", "3a", 0, 0, 0], ["Cl", "18h", 0.0928, 0.9072, 0.2214]], "relaxed_in": "r²SCAN+rVV10", "starting_structure": "a calculated one, made by putting other elements into a structure from the Materials Project or the Crystallography Open Database and relaxing it with the learned potential PET-OMat"}, "ground_state": {"method": "r²SCAN+rVV10", "program": "our DFT code", "energy_above_hull_meV_per_atom": 72, "magnetic_order": "none"}, "notes_on_the_results": {"notes": ["The basins leave out 6% of the cell, where the density is under 0.001 electrons per bohr³."]}, "run_times": {"this_property": ["Our DFT code, r²SCAN+rVV10 single point with Bader charges (11 atoms, 135 k-points): 46 s on 4 vCPUs (Intel Xeon)."]}}